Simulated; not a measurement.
{"series": "Capture at the levels of Hf_Si–v_Si in α-quartz SiO₂", "what_changes": "the charge", "about": "These values are gathered from the members' own records, and the series may have further members that aren't given here. A pair of members is compared in the methods that have both. The methods disagree on it if two put it in opposite orders, each by more than any stated margin, and it's otherwise too close to tell if one is within that margin. Signs are counted likewise. A percentage is null where the mean size is within the margin. Agreement between methods doesn't show that they're right.", "quantities": [{"quantity": "the level above the valence band, in eV", "methods_and_checks": ["DFT, in supercells of 120 to 224 sites, with the screened hybrid HSE06, r²SCAN with 1/ε∞ of exact exchange (DD-r²SCAN), the middle-range hybrid HISS and plain r²SCAN. Each has its own band edges and its own curves, along the line between the two charges' minima. A small v is a vacancy. HSE06's levels passed their lab check, missing 55 measured ones, mostly in Si, Ge and GaN, by 0.13 eV on average (10% of the gap), while HISS's and r²SCAN's failed it. HSE06's differences within a host missed by 0.14 eV, nearly their own mean size, its only three in oxides were about 0.4 eV too shallow, and no gate oxide or silicon nitride was checked."], "members": [{"member": "(+1/0)", "note": "Its own record has further notes.", "HSE06": 1.01, "DD-r²SCAN": 2.77, "HISS": 1.63, "r²SCAN": 0.26}, {"member": "(0/-1)", "note": "Its own record has further notes.", "HSE06": 2.46, "DD-r²SCAN": 3.78, "HISS": 2.96, "r²SCAN": 1.53}], "agreement": {"margin": 0.03, "all methods": {"on_each_member's_sign": {"agree": 2, "disagree": 0}, "on_each_pair's_order": {"disagree": 0}}, "DD-r²SCAN against HSE06": {"on_each_member's_sign": {"agree": 2, "disagree": 0}, "on_each_pair's_order": {"disagree": 0}, "mean_difference": 1.54, "mean_absolute_difference_as_percent_of_the_mean_size": 88.8, "mean_absolute_difference_in_changes_between_members_as_percent_of_their_mean_size": 30.3}, "HISS against HSE06": {"on_each_member's_sign": {"agree": 2, "disagree": 0}, "on_each_pair's_order": {"disagree": 0}, "mean_difference": 0.56, "mean_absolute_difference_as_percent_of_the_mean_size": 32.3, "mean_absolute_difference_in_changes_between_members_as_percent_of_their_mean_size": 8.3}, "r²SCAN against HSE06": {"on_each_member's_sign": {"agree": 2, "disagree": 0}, "on_each_pair's_order": {"disagree": 0}, "mean_difference": -0.84, "mean_absolute_difference_as_percent_of_the_mean_size": 48.4, "mean_absolute_difference_in_changes_between_members_as_percent_of_their_mean_size": 12.4}}}, {"quantity": "the mean of the two charges' relaxation energies, in eV", "methods_and_checks": ["DFT, in supercells of 120 to 224 sites, with the screened hybrid HSE06, r²SCAN with 1/ε∞ of exact exchange (DD-r²SCAN), the middle-range hybrid HISS and plain r²SCAN. Each has its own band edges and its own curves, along the line between the two charges' minima. A small v is a vacancy. These missed their lab check: 20 in HSE06, mostly in GaN, were too large by 0.17 eV on average (53% of their mean), as an offset and not a factor, though changes within a host were good to 28%."], "members": [{"member": "(+1/0)", "note": "Its own record has further notes. HSE06's and r²SCAN's rest on an extended curve.", "HSE06": 1.67, "DD-r²SCAN": 2.0, "HISS": 1.89, "r²SCAN": 1.33}, {"member": "(0/-1)", "note": "Its own record has further notes.", "HSE06": 3.77, "DD-r²SCAN": 4.6, "HISS": 4.44, "r²SCAN": 2.96}], "agreement": {"margin": 0.03, "all methods": {"on_each_member's_sign": {"agree": 2, "disagree": 0}, "on_each_pair's_order": {"disagree": 0}}, "DD-r²SCAN against HSE06": {"on_each_member's_sign": {"agree": 2, "disagree": 0}, "on_each_pair's_order": {"disagree": 0}, "mean_difference": 0.58, "mean_absolute_difference_as_percent_of_the_mean_size": 21.3, "mean_absolute_difference_in_changes_between_members_as_percent_of_their_mean_size": 23.8}, "HISS against HSE06": {"on_each_member's_sign": {"agree": 2, "disagree": 0}, "on_each_pair's_order": {"disagree": 0}, "mean_difference": 0.445, "mean_absolute_difference_as_percent_of_the_mean_size": 16.4, "mean_absolute_difference_in_changes_between_members_as_percent_of_their_mean_size": 21.4}, "r²SCAN against HSE06": {"on_each_member's_sign": {"agree": 2, "disagree": 0}, "on_each_pair's_order": {"disagree": 0}, "mean_difference": -0.575, "mean_absolute_difference_as_percent_of_the_mean_size": 21.1, "mean_absolute_difference_in_changes_between_members_as_percent_of_their_mean_size": 22.4}}}, {"quantity": "the classical barrier to capturing a hole, in eV, where the level is in the gap and the curves give one under 2.5", "methods_and_checks": ["DFT, in supercells of 120 to 224 sites, with the screened hybrid HSE06, r²SCAN with 1/ε∞ of exact exchange (DD-r²SCAN), the middle-range hybrid HISS and plain r²SCAN. Each has its own band edges and its own curves, along the line between the two charges' minima. A small v is a vacancy. These missed their lab check: half of 16 in HSE06 were 0.12 to 2.3 eV where the measured activation energy is under 0.09, so a high one doesn't show that the real capture is slow."], "members": [{"member": "(+1/0)", "note": "Its own record has further notes. HSE06's, DD-r²SCAN's, HISS's and r²SCAN's rest on an extended curve.", "HSE06": 0.04, "HISS": 0.01}, {"member": "(0/-1)", "note": "Its own record has further notes.", "HSE06": 0.0, "HISS": 0.01, "r²SCAN": 0.0}]}]}